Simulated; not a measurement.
{"formula": "BaCaPd2P2", "space_group": "P-3m1", "property": "relaxed structure and formation energy", "method": {"name": "r²SCAN", "program": "dft", "known_error": "On compounds other than oxides and halides in our tests, it missed measured formation enthalpies by 0.06 eV per atom and volumes by 1.6% on average. Its competing phases and elements may have used any of our builds. Put on one zero, their energies agreed within 0.13 meV per atom in nine of ten, but about one magnetic run in fifty ended in another state."}, "notes": ["A learned potential took the relaxation's first steps, and DFT finished it. No distortion of lower symmetry was looked for, except any that an order of spins or orbitals brings, so the crystal may be unstable against one.", "The hull is built from a list of measured and predicted phases of these elements, in the same method. Most of those were relaxed by a learned potential and then loosely by DFT, which in a few left the potential's cell as it was.", "In our tests the cohesive energies of 22 transition metals missed by 0.4 eV per atom on average, and a compound carries its elements' errors in proportion.", "The states at the Fermi level are averaged over about 0.1 eV.", "Our list of phases has no other structure of this formula, so none was compared."], "structure": {"cell": {"a": 4.138, "c": 8.922}, "sites": [["Ba", "1a", 0, 0, 0], ["Ca", "1b", 0, 0, 0.5], ["Pd", "2d", "1/3", "2/3", 0.273], ["P", "2d", "1/3", "2/3", 0.7301]], "relaxed_in": "r²SCAN", "before_relaxation": {"source": "a calculated one from the Alexandria database", "space_group": "P-3m1", "cell": {"a": 4.155, "c": 9.015}, "sites": [["Ba", "1a", 0, 0, 0], ["Ca", "1b", 0, 0, 0.5], ["Pd", "2d", "1/3", "2/3", 0.2732], ["P", "2d", "1/3", "2/3", 0.7318]]}}, "values": {"formation_energy_eV_per_atom": -1.091, "energy_above_hull_meV_per_atom": 29, "cohesive_energy_eV_per_atom": 4.27, "band_gap_eV": 0.0, "states_at_fermi_level_per_eV_per_atom": 0.58, "unenhanced_sommerfeld_coefficient_mJ_per_K2_per_mol_of_atoms": 1.36, "density_g_per_cm3": 5.68, "volume_Å3_per_atom": 22.05, "magnetic_order": "none", "dimensions_of_bonding": 3, "is_polar": false, "nearest_neighbours_Å": {"Pd–P": 2.39, "Ca–Pd": 3.13, "Ba–P": 3.39}, "neighbours": {"Ba": "6 P at 3.39 Å [BaP₆ octahedron, angles 75 to 105°]", "Ca": "6 Pd at 3.13 Å and 6 P at 3.15 Å [CaP₆ octahedron, angles 82 to 98°]", "Pd": "3 P at 2.39 Å and 3 Ca at 3.13 Å [PdP₃ trigonal plane]", "P": "3 Pd at 2.39 Å, 3 Ca at 3.15 Å and 3 Ba at 3.39 Å"}, "shortest_distances_of_other_pairs_Å": {"Ba–Pd": 3.41}, "lowest_mixture_of_other_formulas": [{"formula": "BaPdP", "space_group": "P2_1/c", "share_of_atoms": 0.5, "formation_energy_eV_per_atom": -1.107, "structure_is_from": "the Materials Project"}, {"formula": "CaPdP", "space_group": "Pmc2_1", "share_of_atoms": 0.5, "formation_energy_eV_per_atom": -1.133, "structure_is_by_analogy": true}], "energy_above_that_mixture_meV_per_atom": 29}, "notes_on_the_results": {"notes": ["Through its 6 P, Ba shares faces with 2 Ca, edges with 6 Ba and 6 Pd, and corners with 12 Ca and 6 Pd. Through its 6 P, Ca shares faces with 2 Ba, edges with 6 Ca and 6 Pd, and corners with 12 Ba and 6 Pd. Through its 3 P, Pd shares edges with 3 Ba and 3 Ca, and corners with 3 Ba, 3 Ca and 6 Pd (Pd–P–Pd 120°).", "The formation energy is relative to bcc Ba, fcc Ca, fcc Pd (ferromagnetic in r²SCAN, unlike the real metal; the moments lower that metal by about 10 meV per Pd atom) and black P (measured enthalpies usually start from red P or else from white P, which lies higher).", "No lower state came from starting with parallel or opposed spins."]}, "run_times": {"relaxation_and_ground_state": ["The learned potential PET-MAD, first guess at the structure, which DFT may not use (6 atoms): 16 s on 4 vCPUs (AMD EPYC).", "r²SCAN single point, 11 runs: from 5 s (6 atoms, 300 k-points, light settings) to 16 s (12 atoms, 150 k-points, spin-polarised, light settings) on 4 vCPUs (AMD EPYC), summing to 1.7 min.", "r²SCAN single point, 2 runs (12 atoms, 200 k-points, spin-polarised, light settings): 13 to 14 s each on 16 vCPUs (AMD EPYC).", "r²SCAN relaxation (6 atoms, 375 k-points, 5 steps): 12 s on 4 vCPUs (AMD EPYC).", "r²SCAN relaxation (6 atoms, 882 k-points, 4 steps): 9 s on 16 vCPUs (AMD EPYC).", "r²SCAN single point with band energies (6 atoms, 450 k-points, bands at 212 k-points): 20 s on 4 vCPUs (AMD EPYC).", "Together these used 20 vCPU-minutes."]}}